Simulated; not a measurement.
{"formula": "GdRu3B2", "space_group": "P6/mmm", "property": "relaxed structure and formation energy", "method": {"name": "r²SCAN", "program": "dft", "known_error": "On alloys and other crystals with few anions or none in our tests, it missed measured formation enthalpies by 0.05 eV per atom and volumes by 1.5% on average. Its competing phases and elements may have used one too. Put on one zero, their energies agreed within 0.13 meV per atom in nine of ten, but about one magnetic run in fifty ended in another state."}, "notes": ["A learned potential took the relaxation's first steps, and DFT finished it. No distortion of lower symmetry was looked for, except any that an order of spins or orbitals brings, so the crystal may be unstable against one.", "The hull is built from a list of measured and predicted phases of these elements, in the same method. Most of those were relaxed by a learned potential and then loosely by DFT, which in a few left the potential's cell as it was.", "In our tests the cohesive energies of 22 transition metals missed by 0.4 eV per atom on average, and a compound carries its elements' errors in proportion.", "The states at the Fermi level are averaged over about 0.1 eV.", "The formation energy is relative to ferromagnetic hcp Gd, hcp Ru and α-rhombohedral B.", "Our list of phases has no other structure of this formula, so none was compared.", "r²SCAN can choose the wrong magnetic order in a metal."], "values": {"formation_energy_eV_per_atom": -0.484, "energy_above_hull_meV_per_atom": 6, "cohesive_energy_eV_per_atom": 6.37, "band_gap_eV": 0.0, "states_at_fermi_level_per_eV_per_atom": 0.62, "unenhanced_sommerfeld_coefficient_mJ_per_K2_per_mol_of_atoms": 1.47, "density_g_per_cm3": 10.14, "volume_Å3_per_atom": 13.16, "magnetic_order": "ferromagnetic", "kind_of_order_is_decided_in_this_method": true, "net_moment_μB_per_formula_unit": 6.5, "dimensions_of_bonding": 3, "is_polar": false, "nearest_neighbours_Å": {"Ru–B": 2.19, "Gd–Gd": 3.02}, "neighbours": {"Gd": "2 Gd at 3.02 Å, 12 Ru at 3.14 Å and 6 B at 3.17 Å", "Ru": "4 B at 2.19 Å, 6 Ru (4 at 2.75 and 2 at 3.02 Å) and 4 Gd at 3.14 Å", "B": "6 Ru at 2.19 Å and 3 Gd at 3.17 Å"}, "lowest_mixture_of_other_formulas": [{"formula": "GdRu2B2", "space_group": "Fddd", "share_of_atoms": 0.833, "formation_energy_eV_per_atom": -0.588, "structure_is_from": "the Materials Project"}, {"formula": "Ru", "share_of_atoms": 0.167}], "energy_above_that_mixture_meV_per_atom": 6}, "measured": ["Measured at an unlisted temperature: a = 5.493 Å and c = 3.024 Å (Hiebl et al., Inorganic Chemistry, 1980; COD 4331424). The relaxed volume is 0.1% smaller.", "Measured: volume 13.17 Å³/atom (diffraction)."], "structure": {"cell": {"a": 5.495, "c": 3.019}, "sites": [["Gd", "1a", 0, 0, 0], ["Ru", "3g", 0.5, 0, 0.5], ["B", "2c", "1/3", "2/3", 0]], "relaxed_in": "r²SCAN", "before_relaxation": {"source": "a measured one from the Crystallography Open Database", "space_group": "P6/mmm", "cell": {"a": 5.493, "c": 3.024}, "sites": [["Gd", "1a", 0, 0, 0], ["Ru", "3g", 0.5, 0, 0.5], ["B", "2c", "1/3", "2/3", 0]]}}, "notes_on_the_results": {"notes": ["The relaxed crystal is itself among the listed phases, one from the Materials Project, and the Materials Project or the COD lists a sample in its space group."]}, "run_times": {"relaxation_and_ground_state": ["r²SCAN single point, 8 runs (spin-polarised): from 7 s (6 atoms, 200 k-points) to 16 s (6 atoms, 1,296 k-points) on 4 vCPUs (AMD EPYC), summing to 95 s.", "r²SCAN single point, 6 runs (spin-polarised): from 12 s (12 atoms, 312 k-points, light settings) to 30 s (24 atoms, 192 k-points, light settings) on 16 vCPUs (AMD EPYC), summing to 2.1 min.", "r²SCAN relaxation (6 atoms, 588 k-points, spin-polarised, 5 steps): 19 s on 4 vCPUs (AMD EPYC).", "r²SCAN relaxation, 3 runs (spin-polarised): from 21 s (24 atoms, 147 k-points, 5 steps) to 45 s (24 atoms, 324 k-points, 4 steps) on 16 vCPUs (AMD EPYC), summing to 1.7 min.", "r²SCAN single point with band energies (6 atoms, 1,296 k-points, bands at 228 k-points, spin-polarised): 11 s on 16 vCPUs (AMD EPYC).", "Together these used 71 vCPU-minutes."]}}